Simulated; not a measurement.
{"formula": "NiPtGe2", "space_group": "P2_1/m", "property": "electric field gradients and quadrupole couplings", "method": {"name": "r²SCAN", "program": "our DFT code", "known_error": "These runs use's own PAW data, which differ from the ground state's."}, "notes": ["The gradients are for atoms at rest. Vzz is the tensor's principal value of largest size. A coupling is the size of eQVzz/h, for the isotope's tabulated quadrupole moment Q (Stone, IAEA, INDC(NDS)-0833, 2021). A site's number counts its element's sites in the structure's order.", "Spin–orbit coupling is left out, which can move the gradients at and beside Pt. In our tests it moved some heavy elements' by next to nothing, and Bi's in Bi₂Se₃ by over half.", "We haven't compared a gradient at Pt with measurement, so the known error doesn't cover it."], "caution": "Some of these results are doubtful; see the notes after them.", "structure": {"cell": {"a": 5.458, "b": 3.604, "c": 6.061, "beta": 90.06}, "sites": [["Ni", "2e", 0.0036, 0.25, 0.3036], ["Pt", "2e", 0.4998, 0.25, 0.1997], ["Ge", "2e", 0.1734, 0.25, 0.9118], ["Ge", "2e", 0.7105, 0.25, 0.583]], "relaxed_in": "r²SCAN", "starting_structure": "a calculated one from the Open Quantum Materials Database"}, "values": {"sites": {"Ni": {"Vzz_1e21_V_per_m2": -2.41, "asymmetry": 0.12, "isotope": "61Ni", "quadrupole_coupling_size_MHz": 9.43, "highest_NQR_line_MHz": 4.73}, "Pt": {"Vzz_1e21_V_per_m2": 10.1, "asymmetry": 0.42, "Vzz_axis": "along b"}, "Ge1": {"Vzz_1e21_V_per_m2": 6.46, "asymmetry": 1.0, "isotope": "73Ge", "quadrupole_coupling_size_MHz": 30.6, "highest_NQR_line_MHz": 4.66}, "Ge2": {"Vzz_1e21_V_per_m2": 6.8, "asymmetry": 1.0, "isotope": "73Ge", "quadrupole_coupling_size_MHz": 32.2, "highest_NQR_line_MHz": 4.91}}}, "ground_state": {"method": "r²SCAN", "program": "our DFT code", "energy_above_hull_meV_per_atom": 0, "magnetic_order": "none"}, "notes_on_the_results": {"notes": ["By Löwdin's projections in our DFT code, Pt's d orbitals hold 8.94 electrons, and dxy + dx²−y² − (dxz + dyz)/2 − dz² is −0.04, with z along the axis of Vzz. These counts move charge from anions to cations, so they compare only between sites with like neighbours, and to about 0.03 electron. A positive imbalance makes Vzz more positive, but uneven p orbitals, which aren't counted, often outweigh it.", "The gradient at Pt is what is left of large parts that cancel.", "The gradient at Ni is less sure than the known error says. In our repeats of gradients over 0.3 × 10²¹ V/m² that passed our other checks, our DFT code's and VASP's sizes differed by over a quarter at 17 of 48 sites of Ni, against 4% of the sites of most other elements.", "At Ni, Ge1 and Ge2, a coarser mesh of k-points may change the gradient by up to a quarter, or by 0.04 × 10²¹ V/m² where it is small.", "Where the asymmetry is near 1, Vzz's sign and axis say little."]}, "run_times": {"this_property": ["Our DFT code, r²SCAN single point with electric field gradients (8 atoms, 3,300 k-points): 67 s on 16 vCPUs (Intel Xeon).", "Our DFT code, r²SCAN single point with electric field gradients on a coarser k-mesh as a check (8 atoms, 1,512 k-points): 48 s on 4 vCPUs (Intel Xeon).", "Our DFT code, r²SCAN single point (8 atoms, 720 k-points): 16 s on 16 vCPUs (AMD EPYC).", "Together these used 25 vCPU-minutes."]}}